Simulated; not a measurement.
{"formula": "TaCoRh2", "space_group": "P4/mmm", "property": "orbital make-up of the electronic states", "method": {"name": "r²SCAN, with Löwdin's projections of the states", "program": "our DFT code", "known_error": "In our tests on 61 crystals, our DFT code and VASP agreed within 0.05 eV on a centre and 1 point on a share nine times in ten, but another choice of orbitals often changes a share by 10 to 60% of itself, and typically moves a centre by 0.1 eV, or by 0.3 for an early metal's d and 0.7 for a metal's p."}, "notes": ["Our DFT code projects the states on free atoms' orbitals, made orthogonal by Löwdin's method, and our own script averages over energy, so counts and shares are approximate.", "A shell's centre is the mean energy of the middle 80% of its filled states, over all its element's atoms, and its marks are the means around their 10% and 90% points. Its count includes its share of the bonds, so a formally empty shell has one too.", "Energies are from the Fermi level, and states are counted down to −12 eV, or −17 for Ta 5d. A shell may have gaps between its marks, so its centre is a mean and needn't be a level. Weight in a distant band can pull a mark far out, and the centre too.", "Densities of states are of both spins, and are converged to about 5%, except beside narrow peaks and in dips. Those at the Fermi level are averaged over about 0.1 eV, so beside a steep edge they take in its tail.", "The rest of the states lies in shells that aren't named, such as most elements' outer s, or in no orbital, as between the atoms. Most metals' empty p shells aren't projected on, so their neighbours' counts and shares take in part of that weight.", "These states are calculated without spin–orbit coupling, which would split Ta 5d.", "The remaining notes are on the crystal's structure and ground state.", "r²SCAN puts the magnetic metals Cr, Fe and Co too low in energy beside many of their compounds, so one that has been made can seem unstable, most of all where that element is among its competing phases.", "r²SCAN can give a metal moments that are too large, or that the real one lacks, and can choose the wrong order."], "values": {"filled_shells": {"Ta 5d": {"electrons_per_atom": 3.8, "centre_eV": -3.32, "lower_mark_eV": -5.4, "upper_mark_eV": -0.9}, "Co 3d": {"electrons_per_atom": 7.7, "centre_eV": -2.23, "lower_mark_eV": -4.4, "upper_mark_eV": -0.5}, "Rh 4d": {"electrons_per_atom": 8.3, "centre_eV": -3.05, "lower_mark_eV": -5.1, "upper_mark_eV": -0.9}}, "states_at_the_fermi_level_per_eV_per_atom": 0.51, "mean_states_per_eV_per_atom_in_ranges_from_the_fermi_level": {"−1.5 to 0 eV": 1.17, "−0.3 to 0 eV": 0.66, "0 to 0.3 eV": 0.4, "0 to 1.5 eV": 0.51}, "shares_at_the_fermi_level_percent": {"Co 3d": 48, "Rh 4d": 28, "Ta 5d": 12, "the rest": 12}, "states_at_the_fermi_level_per_eV_per_atom_of_its_element": {"Ta 5d": 0.24, "Co 3d": 0.97, "Rh 4d": 0.29}}, "structure": {"cell": {"a": 3.866, "c": 3.713}, "sites": [["Ta", "1a", 0, 0, 0], ["Co", "1c", 0.5, 0.5, 0], ["Rh", "2e", 0, 0.5, 0.5]], "relaxed_in": "r²SCAN", "starting_structure": "a calculated one from the Alexandria database"}, "ground_state": {"method": "r²SCAN", "program": "our DFT code", "energy_above_hull_meV_per_atom": 12, "magnetic_order": "ferromagnetic"}, "notes_on_the_results": {"notes": ["Within 1.5 eV of the Fermi level the density of states, per eV and atom and averaged over about 0.1 eV, is highest (1.53) at the lower end of that range. Within 1.5 eV of the Fermi level it is lowest (0.28) at +0.35 eV."]}, "run_times": {"this_property": ["Our DFT code, r²SCAN single point with density of states (4 atoms, 810 k-points, 5,202-point k-mesh for the density of states, spin-polarised): 57 s on 4 vCPUs (AMD EPYC)."]}}